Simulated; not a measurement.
{"material": "amorphous SiO₂/largely crystalline HfO₂ with an oxide layer of 75% Ta and 25% Ga", "family": "dipole layers between amorphous silica and largely crystalline hafnia", "design": {"dopant": "Ga", "codopant": "Ta", "share": 75}, "added_cations_1e14_per_cm2": {"Ga": 1.81, "Ta": 5.44}, "method": "Learned potentials made this structure. NEP89 quenched the two films, and PET-MAD relaxed them, and then, with every mass set to 25 u, melted the middle of the stack at 5000 K, held it at 3200 K for 4.5 ps, cooled it to 1400 K in 9 ps and then to 100 K, and relaxed it. r²SCAN at 500 eV (PAW, Γ point, dipole correction) then relaxed it for up to 12 steps, towards 0.12 eV/Å. Atoms tagged 0 stayed where the potentials put them, and those tagged 2 moved as one body. The undoped stacks' and crystalline oxides' values were calculated beforehand in the DFT code, with the same PAW files. A threshold shift is the vacuum step of a blank, which is the same stack with a layer of HfO₂, less this stack's.", "check_against_measurements": "This method missed its check: for six elements, differences between mean shifts were 0.32 V off, where 0.25 was allowed and predicting no change gives 0.44. That supports a large change's direction, and not its size. The other quantities are unchecked. No measured shift was compared for Ga.", "limits": "There is no silicon channel, gate metal or fixed charge, and the layer was put at the interface by hand. The potentials have no explicit long-range electrostatics. PET-MAD's energies favour large dipoles more than r²SCAN's do, so it probably exaggerates differences between layers. The slab's free faces can set its gap. The melt's height is fixed by an assumed volume for each oxide, which the added thickness mostly repeats.", "note": "This is one small glass. Its step scatters from glass to glass by 0.6 to 1.2 V, depending on the layer, so only the mean of many is a prediction. A state's shares are as the DFT code divides it among the atoms, and another division would give other shares.", "zero_of_the_shifts": "The blank only adds HfO₂ to HfO₂, which should shift nothing, yet its vacuum step lies 0.26 ± 0.05 V from that of the stack with no layer, for an unknown cause. So the zero of these shifts is unsure by about that much, and those from the blank were mostly more negative than the measured ones. This layer's mean shift is negative from the blank and positive from the stack with no layer, so the calculation doesn't show which way it moves a threshold.", "threshold_shift_of_all_cells_V": {"mean": -0.124, "standard_error": 0.075, "cells": 127, "mean_from_the_stack_with_no_layer": 0.145}, "r2SCAN": {"vacuum_step_hafnia_less_silica_eV": -1.431, "slab_gap_eV": 3.931, "highest_filled_state_shares": {"O": 0.96, "Si": 0.0, "Hf": 0.04, "Ta": 0.0, "Ga": 0.0}, "lowest_empty_state_shares": {"O": 0.33, "Si": 0.01, "Hf": 0.04, "Ta": 0.61, "Ga": 0.0}, "threshold_shift_V": 0.141, "largest_force_left_eV_per_angstrom": 0.119, "dopants": {"Ga": {"effective_coordination_number": 3.78, "oxygen_bond_angstrom": 1.862, "share_of_its_oxygens_on_Si": 0.57, "share_of_its_oxygens_on_Hf": 0.43}, "Ta": {"effective_coordination_number": 4.78, "oxygen_bond_angstrom": 1.917, "share_of_its_oxygens_on_Si": 0.15, "share_of_its_oxygens_on_Hf": 0.74}}, "Si_O_Si_bridges": 43, "oxygens_on_one_Si": 10, "O_O_bonds": 0}, "structure_from_the_learned_potentials": {"cell_angstrom": [10.5, 10.5, 30.0], "elements": "O Si O Si O O O Si Si Si Si O O O O O O O Si O O O O O O O O Si Si O O O Si Si Si Si O O O O O Si O Si Si O O Si O O O Si Si Si O O Si O O O O O O O O O O Si Si O O Si O O O Hf Hf O O O O Hf Hf O O Hf O O O Hf Hf O Hf O O O O O O Hf Hf Hf O Hf Hf O O O O O O O O O Hf Hf Hf O O O O Hf Hf O O O Hf O O Hf O Hf Hf O Hf O O O O Hf O O O O O O O Ta O O Ta Ta O O O O O O Ta Ta O O O O Ta O Ga Ga O O", "tags": "00011100100010000111001100100010110000110000111000011111110011111011111012211122112222122111112111222211121111111112222122222211112121212212222211111111111111111111111111", "positions_angstrom": [[5.39, 8.342, 6.121], [2.246, 3.444, 6.205], [2.34, 6.485, 8.189], [10.438, 8.373, 11.222], [9.045, 5.522, 10.748], [3.492, 8.784, 12.797], [1.194, 2.421, 5.487], [0.856, 8.887, 6.703], [7.568, 5.641, 10.038], [4.861, 2.137, 6.819], [2.404, 6.354, 6.56], [0.125, 1.775, 7.812], [5.944, 7.614, 15.529], [1.341, 10.381, 6.266], [5.27, 7.155, 8.436], [6.27, 3.005, 6.831], [5.158, 4.375, 8.68], [3.037, 3.856, 10.03], [0.591, 0.788, 11.06], [5.612, 3.85, 13.509], [3.773, 2.955, 5.912], [7.704, 4.504, 8.715], [6.17, 9.121, 13.453], [3.883, 5.162, 12.102], [3.962, 6.274, 6.191], [1.108, 8.76, 8.301], [2.755, 8.129, 10.196], [6.443, 4.4, 7.684], [5.823, 9.786, 6.735], [7.312, 9.922, 6.146], [9.584, 0.953, 10.468], [1.628, 7.661, 5.965], [5.499, 5.081, 12.47], [4.2, 1.564, 11.719], [0.986, 2.712, 8.792], [5.941, 8.342, 9.292], [6.418, 5.698, 6.692], [5.719, 9.681, 8.363], [0.916, 9.69, 11.162], [10.389, 7.732, 12.682], [4.353, 1.982, 8.37], [0.433, 1.247, 6.309], [5.031, 0.62, 6.261], [8.786, 10.09, 6.698], [9.823, 7.458, 14.164], [5.194, 8.622, 10.702], [5.913, 6.464, 13.221], [1.553, 7.498, 9.202], [9.752, 8.802, 6.435], [9.444, 0.815, 5.847], [1.853, 4.984, 5.87], [2.754, 4.097, 11.615], [10.238, 4.414, 10.929], [6.617, 7.66, 14.009], [10.417, 8.534, 15.179], [3.084, 2.621, 12.326], [3.677, 9.029, 11.2], [5.091, 2.467, 10.705], [0.121, 3.906, 9.44], [8.699, 10.322, 8.314], [7.12, 0.046, 10.62], [9.052, 8.915, 10.629], [5.27, 1.118, 12.894], [0.411, 7.138, 10.24], [1.467, 1.699, 10.022], [2.088, 3.343, 7.804], [1.204, 4.633, 11.712], [8.574, 10.317, 9.944], [4.393, 3.194, 9.432], [7.254, 7.254, 9.689], [6.444, 5.088, 11.116], [5.295, 6.881, 6.835], [8.286, 3.591, 14.143], [7.805, 0.574, 24.509], [7.477, 9.324, 22.695], [9.805, 6.075, 20.444], [4.005, 9.531, 20.34], [5.262, 2.028, 18.256], [10.246, 0.579, 24.458], [4.948, 9.33, 22.499], [3.631, 5.658, 18.86], [5.428, 2.3, 14.794], [1.115, 4.074, 22.984], [2.554, 4.073, 24.511], [4.995, 7.578, 24.457], [8.951, 5.824, 24.084], [8.926, 4.318, 20.539], [7.805, 4.074, 24.513], [2.228, 2.324, 22.696], [0.148, 9.387, 20.174], [3.687, 0.474, 16.945], [4.424, 9.851, 18.459], [9.381, 2.411, 20.497], [6.136, 0.346, 20.829], [2.555, 0.573, 24.51], [6.288, 6.388, 18.556], [6.25, 7.762, 20.826], [3.692, 7.439, 20.545], [7.477, 2.325, 22.697], [3.7, 5.823, 24.085], [3.7, 9.322, 24.084], [6.365, 4.075, 22.985], [1.023, 0.691, 20.914], [0.624, 2.348, 17.094], [7.474, 9.391, 20.104], [2.227, 9.324, 22.696], [1.136, 3.72, 20.931], [2.111, 7.536, 17.47], [3.891, 2.433, 16.026], [8.936, 7.921, 20.185], [9.203, 1.3, 17.204], [7.585, 2.266, 19.415], [3.594, 0.996, 20.66], [0.268, 2.265, 19.109], [5.39, 2.279, 20.236], [1.114, 0.574, 22.985], [8.951, 2.324, 24.086], [10.246, 4.079, 24.454], [10.2, 2.331, 22.5], [9.658, 3.912, 17.154], [7.806, 7.574, 24.51], [1.115, 7.574, 22.982], [8.95, 9.324, 24.085], [2.555, 7.572, 24.508], [10.199, 9.333, 22.498], [10.198, 5.833, 22.499], [3.61, 3.695, 17.732], [3.648, 3.402, 19.904], [2.542, 1.853, 18.291], [5.177, 6.039, 20.285], [2.227, 5.822, 22.696], [1.109, 9.079, 16.626], [6.364, 7.574, 22.984], [8.969, 0.193, 20.455], [6.364, 0.573, 22.984], [2.161, 9.128, 19.615], [7.478, 5.823, 22.698], [10.246, 7.579, 24.455], [1.848, 3.955, 17.046], [3.7, 2.323, 24.086], [4.95, 2.33, 22.502], [4.995, 4.078, 24.457], [4.996, 0.576, 24.456], [4.948, 5.833, 22.5], [7.202, 10.07, 18.248], [4.949, 4.806, 16.539], [3.604, 0.199, 11.072], [2.083, 2.224, 20.171], [8.206, 7.55, 14.066], [10.195, 5.953, 14.692], [6.165, 6.133, 16.739], [7.466, 1.373, 17.718], [10.452, 9.238, 18.232], [0.53, 1.303, 12.601], [9.496, 3.299, 11.846], [8.189, 0.885, 13.324], [10.493, 2.799, 14.964], [1.533, 0.558, 16.522], [2.203, 6.99, 19.214], [9.495, 2.214, 13.373], [0.896, 7.49, 20.891], [0.683, 5.849, 19.076], [3.1, 9.295, 15.77], [5.998, 4.183, 20.821], [9.307, 4.455, 15.459], [7.754, 5.479, 16.127], [4.245, 9.446, 14.318], [6.808, 0.058, 12.419], [6.87, 2.206, 16.097], [5.033, 0.304, 15.335]]}, "structure_after_r2SCAN": {"cell_angstrom": [10.5, 10.5, 30.0], "elements": "O Si O Si O O O Si Si Si Si O O O O O O O Si O O O O O O O O Si Si O O O Si Si Si Si O O O O O Si O Si Si O O Si O O O Si Si Si O O Si O O O O O O O O O O Si Si O O Si O O O Hf Hf O O O O Hf Hf O O Hf O O O Hf Hf O Hf O O O O O O Hf Hf Hf O Hf Hf O O O O O O O O O Hf Hf Hf O O O O Hf Hf O O O Hf O O Hf O Hf Hf O Hf O O O O Hf O O O O O O O Ta O O Ta Ta O O O O O O Ta Ta O O O O Ta O Ga Ga O O", "tags": "00011100100010000111001100100010110000110000111000011111110011111011111012211122112222122111112111222211121111111112222122222211112121212212222211111111111111111111111111", "positions_angstrom": [[5.39, 8.342, 6.121], [2.246, 3.444, 6.205], [2.34, 6.485, 8.189], [10.419, 8.404, 11.179], [9.039, 5.544, 10.734], [3.512, 8.825, 12.776], [1.194, 2.421, 5.487], [0.856, 8.887, 6.703], [7.573, 5.665, 10.008], [4.861, 2.137, 6.819], [2.404, 6.354, 6.56], [0.125, 1.775, 7.812], [5.901, 7.706, 15.402], [1.341, 10.381, 6.266], [5.27, 7.155, 8.436], [6.27, 3.005, 6.831], [5.158, 4.375, 8.68], [3.022, 3.875, 10.009], [0.576, 0.806, 11.044], [5.633, 3.894, 13.402], [3.773, 2.955, 5.912], [7.704, 4.504, 8.715], [6.168, 9.182, 13.354], [3.866, 5.202, 12.058], [3.962, 6.274, 6.191], [1.108, 8.76, 8.301], [2.744, 8.119, 10.204], [6.443, 4.4, 7.684], [5.823, 9.786, 6.735], [7.312, 9.922, 6.146], [9.577, 0.984, 10.44], [1.628, 7.661, 5.965], [5.484, 5.133, 12.392], [4.16, 1.582, 11.677], [0.986, 2.712, 8.792], [5.941, 8.342, 9.292], [6.418, 5.698, 6.692], [5.719, 9.681, 8.363], [0.902, 9.709, 11.112], [10.41, 7.738, 12.621], [4.353, 1.982, 8.37], [0.433, 1.247, 6.309], [5.031, 0.62, 6.261], [8.786, 10.09, 6.698], [9.8, 7.533, 14.088], [5.191, 8.636, 10.689], [5.896, 6.52, 13.128], [1.553, 7.498, 9.202], [9.752, 8.802, 6.435], [9.444, 0.815, 5.847], [1.853, 4.984, 5.87], [2.74, 4.128, 11.591], [10.233, 4.442, 10.906], [6.603, 7.721, 13.899], [10.336, 8.678, 15.055], [3.059, 2.646, 12.294], [3.672, 9.043, 11.18], [5.071, 2.488, 10.689], [0.121, 3.906, 9.44], [8.699, 10.322, 8.314], [7.097, 0.11, 10.563], [9.01, 8.96, 10.659], [5.234, 1.137, 12.84], [0.37, 7.163, 10.196], [1.47, 1.712, 10.02], [2.088, 3.343, 7.804], [1.192, 4.667, 11.693], [8.56, 10.353, 9.931], [4.374, 3.205, 9.417], [7.27, 7.282, 9.664], [6.429, 5.123, 11.052], [5.295, 6.881, 6.835], [8.309, 3.69, 14.003], [7.818, 0.688, 24.272], [7.49, 9.438, 22.459], [9.812, 6.175, 20.208], [3.986, 9.626, 20.17], [5.242, 2.035, 18.041], [10.259, 0.693, 24.221], [4.961, 9.444, 22.262], [3.626, 5.78, 18.621], [5.434, 2.365, 14.679], [1.127, 4.188, 22.748], [2.567, 4.186, 24.274], [5.008, 7.692, 24.221], [8.964, 5.938, 23.848], [8.963, 4.406, 20.328], [7.818, 4.188, 24.276], [2.24, 2.438, 22.46], [0.144, 9.494, 19.96], [3.712, 0.58, 16.831], [4.449, 9.907, 18.312], [9.328, 2.484, 20.281], [6.153, 0.453, 20.61], [2.568, 0.687, 24.274], [6.306, 6.47, 18.38], [6.233, 7.869, 20.6], [3.674, 7.534, 20.341], [7.49, 2.439, 22.46], [3.712, 5.937, 23.849], [3.713, 9.436, 23.847], [6.377, 4.189, 22.749], [1.033, 0.794, 20.69], [0.623, 2.44, 16.94], [7.462, 9.473, 19.873], [2.24, 9.438, 22.459], [1.217, 3.9, 20.708], [2.101, 7.632, 17.233], [3.863, 2.505, 15.844], [8.939, 8.021, 19.976], [9.199, 1.382, 17.054], [7.55, 2.368, 19.205], [3.6, 1.109, 20.453], [0.272, 2.39, 18.953], [5.394, 2.373, 20.01], [1.127, 0.688, 22.748], [8.964, 2.438, 23.849], [10.259, 4.193, 24.218], [10.213, 2.445, 22.264], [9.633, 3.994, 17.051], [7.818, 7.688, 24.273], [1.128, 7.688, 22.746], [8.963, 9.438, 23.848], [2.568, 7.686, 24.272], [10.212, 9.447, 22.262], [10.211, 5.947, 22.262], [3.579, 3.818, 17.507], [3.675, 3.517, 19.668], [2.532, 1.984, 18.107], [5.154, 6.134, 20.065], [2.24, 5.936, 22.459], [1.099, 9.191, 16.445], [6.377, 7.688, 22.748], [8.962, 0.287, 20.219], [6.377, 0.687, 22.747], [2.156, 9.234, 19.391], [7.49, 5.937, 22.462], [10.259, 7.693, 24.218], [1.828, 4.065, 16.823], [3.713, 2.437, 23.85], [4.962, 2.444, 22.265], [5.008, 4.192, 24.22], [5.009, 0.689, 24.22], [4.961, 5.946, 22.264], [7.208, 10.127, 18.02], [4.942, 4.876, 16.326], [3.585, 0.212, 11.022], [2.091, 2.36, 19.987], [8.188, 7.593, 13.936], [10.208, 6.06, 14.658], [6.147, 6.203, 16.576], [7.451, 1.438, 17.521], [10.434, 9.332, 18.032], [0.514, 1.305, 12.584], [9.496, 3.292, 11.762], [8.135, 0.943, 13.288], [10.481, 2.867, 14.866], [1.524, 0.654, 16.394], [2.193, 7.112, 18.981], [9.465, 2.254, 13.311], [0.901, 7.592, 20.658], [0.678, 5.97, 18.834], [3.111, 9.431, 15.653], [6.004, 4.29, 20.594], [9.302, 4.545, 15.36], [7.737, 5.557, 15.964], [4.311, 9.507, 14.266], [6.789, 0.122, 12.351], [6.911, 2.366, 15.938], [5.12, 0.368, 15.285]]}, "run_times": ["melt and quench of 2 cells with the learned potential PET-MAD, 64 runs (170 atoms): 2,412 to 5,219 s each on 4 vCPUs (AMD EPYC, Intel Xeon).", "r²SCAN relaxation, 128 runs (170 atoms): 120 to 754 s each on 16 vCPUs (AMD EPYC, Intel Xeon).", "HSE06 single point, 4 runs (170 atoms): 473 to 785 s each on 16 vCPUs (AMD EPYC, Intel Xeon)."]}